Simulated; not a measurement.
{"material": "Fm-3m ScSb(100) on Ccce AuSn₄(010)", "family": "joints between two conductors", "design": {"substrate": "AuSn4", "film": "ScSb", "fit": 1}, "method": "One abrupt interface between two stoichiometric slabs in vacuum, at 0 K, with the film strained to the substrate. Indices are on the axes of each space group's standard setting. Each crystal was relaxed beforehand in r²SCAN+rVV10 in VASP. The learned potential PET-MAD ranked its faces and endings, and with D3 chose the arrangement, and but for magnetic metals and some other magnets set the film's thinning and inner displacements and each slab's far face, which DFT holds as they are. r²SCAN+rVV10 in our DFT code (PAW, 480 eV, dipole correction) relaxed up to 6 Å on each side of the interface, and the same atoms of each slab alone, for up to three pairs of endings. The values are those of the pair with the highest work of separation less the cost of its two cuts, which is the potential's less what the bare slabs gain in DFT.", "check_against_measurements": {"summary": "The works were compared with published values for 30 pairs. The 6 pairs of solid elements, whose values rest on estimated surface energies, were 0.27 J/m² off (root mean square), but the 24 of a metal on a carbide, nitride or boride, mostly measured as liquid drops and then raised by 28% (the median by which the solid metals' calculated surface energies exceed their liquids' measured surface tensions), were 1.3 J/m² too high on average, and their differences hardly beat predicting none (1.15 against 1.26 J/m²). The work functions of 41 faces, nearly all of elements, were 0.31 eV off, and 0.11 eV too low on average. Works between other compounds, and the distance, are unchecked. About a fifth of the library was added after this comparison: most of its magnets, ordered alloys and semimetals, every crystal of over 24 atoms, and those with Pr, Nd or a noble gas.", "properties": {"work of separation": {"bar": "missed, with an error in a change of 1.18 J/m², against a bar of 0.45 and 1.44 for predicting no change", "least_change_taken_as_resolved": "1.45 J/m²"}, "contact potential": {"bar": "missed, with an error in a change of 0.41 eV, against a bar of 0.30 and 0.82 for predicting no change", "least_change_taken_as_resolved": "0.45 eV"}}}, "warnings": ["Nothing tests how far the two crystals would react in time, or whether this interface could be grown. Other faces, endings or oxygen contents can give very different values."], "substrate": {"formula": "AuSn4", "space_group": "Ccce", "lattice_lengths_A": [6.533, 11.803, 6.516], "face": "(010)", "cells_in_the_ending": 1, "outer_planes_before_relaxing": "Au, Sn₄ at 1.5 Å (the cut goes through a plane of Au₂, and leaves it partly filled, with Au)", "on_the_relaxed_bare_face": "each element's outermost atom lies at a depth of 0.0 Å for Au and 0.4 Å for Sn", "bare_work_function_eV": 4.35}, "film": {"formula": "ScSb", "space_group": "Fm-3m", "lattice_lengths_A": [5.872, 5.872, 5.872], "face": "(100)", "cells_in_the_ending": 1, "outer_planes_before_relaxing": "ScSb, ScSb at 2.9 Å", "on_the_relaxed_bare_face": "each element's outermost atom lies at a depth of 0.0 Å for Sb and 0.3 Å for Sc", "note": "The lattice lengths are the unstrained crystal's, and the bare levels the strained film's.", "bare_work_function_eV": 4.3}, "fit": "5 cells of ScSb(100) on 2 of AuSn₄(010), with [031] along [101], in 85.1 Å² and 80 atoms; the film is strained by −0.5% and −0.8% in the plane and +0.4% along its normal", "values": {"work_of_separation_J_per_m2": 0.65, "shortest_distance_across_A": 2.9, "contact_potential_eV": -0.04}, "standard_errors": {}, "definitions": {"work_of_separation_J_per_m2": "The energy to part the interface into two relaxed slabs, with the film still strained.", "shortest_distance_across_A": "The shortest distance between an atom of the substrate and one of the film.", "contact_potential_eV": "The film's work function less the substrate's, on the bare faces that join."}, "search": ["the learned potential PET-MAD, with D3's dispersion, relaxed 32 placings, and has a work of separation of 0.81 J/m² for this one", "AuSn₄ ends, before relaxing and in one cell of its face, in Au, Sn₄ at 1.5 Å (the cut goes through a plane of Au₂, and leaves it partly filled, with Au)", "ScSb ends, before relaxing and in one cell of its face, in ScSb, ScSb at 2.9 Å"], "other_endings": [], "bonding": "shortest distance across 2.90 Å (Sb–Au, the film's atom first); contacts within 1.17 times their covalent radii and 0.7 Å of both atoms' shortest: Sb–Au 4.7 per nm² at 2.90–2.92 Å, Sc–Au 4.7 per nm² at 2.98–3.00 Å, Sb–Sn 4.7 per nm² at 3.15–3.17 Å, Sc–Sn 9.4 per nm² at 3.29–3.38 Å", "structure": {"cell_A": [[6.516, 6.533, 0.0], [-6.516, 6.533, 0.0], [0.0, 0.0, 34.56]], "symbols": "Au Sn Sn Sn Sn Sn Sn Sn Sn Au Au Sn Sn Sn Sn Sn Sn Sn Sn Au Au Sn Sn Sn Sn Sn Sn Sn Sn Au Au Sn Sn Sn Sn Sn Sn Sn Sn Au Sc Sb Sc Sb Sc Sb Sc Sb Sc Sb Sc Sb Sc Sb Sc Sb Sc Sb Sc Sb Sc Sb Sc Sb Sc Sb Sc Sb Sc Sb Sc Sb Sc Sb Sc Sb Sc Sb Sc Sb", "substrate_atoms": 40, "positions_from_the_learned_potential_A": [[-0.0, 13.06, 6.68], [-1.82, 11.2, 7.12], [1.81, 1.85, 7.12], [-1.86, 8.36, 7.06], [1.85, 4.7, 7.06], [5.44, 5.46, 9.92], [1.08, 1.08, 9.92], [-2.18, 8.73, 9.95], [2.18, 4.35, 9.95], [-0.0, 3.27, 11.48], [-3.26, 6.53, 11.48], [-1.08, 7.64, 13.05], [1.06, 5.43, 13.04], [-2.16, 10.88, 13.07], [2.16, 2.19, 13.08], [-0.94, 8.47, 15.89], [0.95, 4.55, 15.87], [4.49, 5.66, 15.84], [-4.48, 7.37, 15.85], [-3.25, 9.8, 16.81], [-0.0, 6.52, 6.68], [-1.82, 4.67, 7.12], [1.81, 8.38, 7.12], [4.66, 8.36, 7.06], [-4.66, 4.7, 7.06], [-1.07, 5.46, 9.92], [1.08, 7.62, 9.92], [-2.18, 2.19, 9.95], [-4.34, 4.35, 9.95], [-0.0, 9.8, 11.48], [3.26, 6.53, 11.48], [-1.08, 1.09, 13.0], [-5.45, 5.46, 13.0], [-2.24, 4.38, 13.07], [2.23, 8.69, 13.07], [-0.85, 2.03, 15.87], [0.86, 11.01, 15.85], [-2.0, 5.51, 15.8], [2.0, 7.53, 15.8], [3.26, 9.79, 16.86], [-3.9, 7.86, 27.57], [1.31, 3.93, 27.88], [1.32, 3.93, 24.83], [-3.9, 7.85, 24.74], [-3.92, 7.85, 21.85], [1.32, 3.94, 21.89], [1.29, 3.98, 19.03], [-3.93, 7.84, 18.86], [0.01, 6.55, 27.57], [-1.29, 9.16, 27.88], [-1.29, 9.16, 24.83], [0.01, 6.54, 24.74], [0.01, 6.55, 21.81], [-1.3, 9.16, 21.89], [-1.28, 9.12, 19.03], [0.0, 6.55, 18.77], [1.31, 10.47, 27.57], [0.01, 0.01, 27.88], [-6.5, 6.54, 24.83], [1.31, 10.46, 24.74], [1.31, 10.49, 21.85], [0.01, 0.02, 21.72], [0.0, 0.01, 18.58], [1.28, 10.49, 18.87], [-1.29, 2.63, 27.57], [-2.6, 5.24, 27.88], [-2.59, 5.24, 24.83], [-1.29, 2.63, 24.74], [-1.29, 2.61, 21.85], [-2.59, 5.24, 21.89], [-2.57, 5.26, 19.03], [-1.27, 2.61, 18.88], [3.92, 5.24, 27.57], [2.62, 7.85, 27.88], [2.62, 7.85, 24.83], [3.92, 5.24, 24.74], [3.94, 5.25, 21.84], [2.61, 7.86, 21.89], [2.58, 7.83, 19.04], [3.93, 5.26, 18.86]], "relaxed_positions_A": [[-0.0, 13.06, 6.68], [-1.82, 11.2, 7.12], [1.81, 1.85, 7.12], [-1.86, 8.36, 7.06], [1.85, 4.7, 7.06], [5.44, 5.46, 9.92], [1.08, 1.08, 9.92], [-2.18, 8.73, 9.95], [2.18, 4.35, 9.95], [0.0, 3.27, 11.48], [-3.26, 6.53, 11.48], [-1.1, 7.67, 13.06], [1.1, 5.4, 13.06], [-2.1, 10.89, 13.14], [2.1, 2.18, 13.14], [-0.98, 8.54, 15.9], [0.97, 4.53, 15.89], [4.48, 5.65, 15.91], [-4.49, 7.42, 15.91], [-3.26, 9.8, 16.98], [-0.0, 6.52, 6.68], [-1.82, 4.67, 7.12], [1.81, 8.38, 7.12], [4.66, 8.36, 7.06], [-4.66, 4.7, 7.06], [-1.07, 5.46, 9.92], [1.08, 7.62, 9.92], [-2.18, 2.19, 9.95], [-4.34, 4.35, 9.95], [0.0, 9.8, 11.48], [3.26, 6.53, 11.48], [-1.14, 1.14, 13.05], [-5.38, 5.4, 13.05], [-2.21, 4.38, 13.11], [2.21, 8.69, 13.11], [-0.9, 2.03, 15.92], [0.89, 11.04, 15.92], [-1.95, 5.51, 15.85], [1.95, 7.56, 15.86], [3.25, 9.8, 16.98], [-3.91, 7.85, 27.7], [1.3, 3.93, 28.01], [1.31, 3.93, 24.96], [-3.91, 7.85, 24.87], [-3.93, 7.85, 21.97], [1.3, 3.93, 22.0], [1.28, 3.97, 19.12], [-3.94, 7.82, 18.99], [-0.0, 6.55, 27.7], [-1.3, 9.16, 28.01], [-1.3, 9.15, 24.96], [0.0, 6.54, 24.87], [0.0, 6.54, 21.95], [-1.3, 9.15, 22.0], [-1.29, 9.11, 19.12], [-0.0, 6.54, 18.96], [1.3, 10.47, 27.7], [0.0, 0.01, 28.01], [-6.51, 6.54, 24.96], [1.3, 10.46, 24.87], [1.31, 10.48, 21.97], [0.0, 0.01, 21.85], [-0.0, 0.01, 18.47], [1.28, 10.49, 19.01], [-1.3, 2.63, 27.7], [-2.6, 5.24, 28.01], [-2.6, 5.23, 24.96], [-1.3, 2.62, 24.87], [-1.31, 2.6, 21.97], [-2.61, 5.24, 22.0], [-2.57, 5.24, 19.12], [-1.28, 2.59, 19.01], [3.91, 5.24, 27.7], [2.61, 7.85, 28.01], [2.61, 7.85, 24.96], [3.91, 5.24, 24.87], [3.93, 5.23, 21.97], [2.61, 7.84, 22.01], [2.56, 7.84, 19.12], [3.94, 5.26, 18.99]], "largest_force_eV_per_A": 0.074}, "run_times": ["structure search with the learned potential PET-MAD and D3 (80 atoms): 109 s on 16 vCPUs (Intel Xeon).", "r²SCAN+rVV10 relaxation of a slab in our DFT code, 3 runs (40 to 80 atoms): 44 to 325 s each on 16 vCPUs (AMD EPYC, Intel Xeon).", "r²SCAN+rVV10 single point of a slab in our DFT code, 3 runs (40 to 80 atoms): 37 to 166 s each on 16 vCPUs (AMD EPYC, Intel Xeon)."]}